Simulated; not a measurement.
{"formula": "Nb2Ni3Zn", "space_group": "Fmmm", "property": "optical response and colour of a metal", "method": {"name": "r²SCAN", "program": "dft", "known_error": "In our tests on 21 metals, its reflectance near 633 nm missed the measured one by 4 percentage points in the median, but by 19 to 28 in copper, TiN and AuAl₂, and in an earlier test by 38 in VN."}, "notes": ["The spectrum is that of independent particles, without local fields or spin–orbit coupling. The free electrons' damping isn't calculated, but taken as 0.1 eV. The transitions between bands are smeared by 0.1 eV, and their lifetimes, which would smooth peaks and dips, are left out.", "A reflectance is a flat surface's at normal incidence, and the colour is that of its mirror reflection in daylight. They and ε are means over polarisations. The film is free-standing and has that mean ε, and the sunlight is AM1.5G. The sphere is far smaller than the wavelength, and a value for a range is a mean over photon energy. The dip is the lowest clear local minimum from 390 to 750 nm, and its place is only rough.", "The lowest plasmon is taken as the first energy at which ε₁ rises through zero with an ε₂ under 2, or under 5 if that zero is sharp. The strongest peak of energy loss can lie far higher. Over 8 eV ε₁ often grazes zero, so the plasmon can be many eV wide, and another zero could have counted. Its energy hasn't been tested against measurement."], "structure": {"cell": {"a": 5.216, "b": 8.394, "c": 14.487}, "sites": [["Nb", "8f", 0.25, 0.25, 0.25], ["Nb", "8g", 0.246, 0, 0], ["Ni", "8i", 0, 0, 0.1675], ["Ni", "16m", 0, 0.2494, 0.4162], ["Zn", "8i", 0, 0, 0.334]], "relaxed_in": "r²SCAN", "starting_structure": "a calculated one from the Alexandria database"}, "values": {"unscreened_plasma_energy_of_free_electrons_eV": 4.75, "least_unscreened_plasma_energy_over_polarisations_eV": 3.92, "polarisation_of_plasmon_and_onset": "along a", "lowest_plasmon_eV": 15.77, "interband_onset_eV": null, "reflectance_percent": {"450 nm": 64, "550 nm": 59, "633 nm": 57, "650 nm": 57}, "permittivity_at_633_nm": {"ε1": 4.1, "ε2": 28}, "dip_in_reflectance": {"wavelength_nm": 610, "reflectance_percent": 56}, "interband_ε2": {"0.5 eV": 75, "0.75 eV": 41, "1 eV": 30, "1.25 eV": 29, "1.5 eV": 32, "2 eV": 27, "3 eV": 20, "5 eV": 9.2}, "colour_CIELAB": {"L*": 81, "a*": -1, "b*": -4, "C*": 4}, "sunlight_absorbed_by_an_opaque_piece_percent": 37, "daylight_through_a_10_nm_film_percent": 13, "width_of_hyperbolic_range_eV": 0.0, "absorption_of_a_small_sphere_in_water_um2_per_um3": {"400 to 700 nm": 9.4, "700 to 1350 nm": 4.4}, "mean_interband_ε2_from_800_to_2500_nm": 37}, "ground_state": {"method": "r²SCAN", "program": "dft", "energy_above_hull_meV_per_atom": 64, "magnetic_order": "none"}, "notes_on_the_results": {"notes": ["The free electrons' plasma energy is 4.75 eV (6.1 along a, 4.0 along b and 3.9 along c). The plasmon is given for light polarised along a, where the crystal conducts best. That polarisation's ε₁ first rises through zero at 1.83 eV, but with an ε₂ of 29 that is too damped to count as a plasmon. The lowest zero that is sharp, or has little loss, is the plasmon at 15.77 eV.", "For light polarised along a, the ε₂ of the transitions between bands is already over 1 at 0.3 eV, the lowest energy that is looked at, so no onset is given. A clear window, in which it stays under 1 just above the plasmon, is looked for only where the plasmon lies under 5 eV.", "At 633 nm, depending on the polarisation, it reflects 59% along a, 55% along b and 55% along c, a contrast of 5 points by the unrounded values.", "The absorption of a small sphere of it in water has no strong, clear peak between 0.5 and 5 eV, but rises to 61 μm² per μm³ by 5 eV. The sphere's plasmon needs ε₁ near −3.5 and a small ε₂.", "From 1.08 eV to 1.83 eV, ε₁ is negative for one polarisation and positive for another, and that is the widest of several such stretches. But to count as hyperbolic it has to be larger in size than ε₂ in both, and no such range is 0.05 eV wide. Within that stretch it comes nearest at 1.24 eV, where ε is −14 + 37i along a, 10 + 26i along b and 4.8 + 27i along c."]}, "run_times": {"this_property": ["r²SCAN single point with independent-particle optics (12 atoms, 384 k-points, 192-point k-mesh for the optics, 194 bands, k·p interpolation between the k-points): 3.9 min on 4 vCPUs (AMD EPYC)."]}}